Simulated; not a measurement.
{"formula": "KCeTe4", "space_group": "P4/nbm", "property": "refractive index and optical absorption", "method": {"name": "r²SCAN+rVV10 by independent particles, moved to HSE06's gap, without excitons, local fields, phonons or spin–orbit coupling", "program": "dft", "known_error": "We have no test on magnets, and in our tests on 54 other crystals with direct gaps over 1.2 eV, it missed the refractive index measured below the gap by 3% on average."}, "notes": ["Spin–orbit coupling, which is left out, splits a partly filled f shell, and may change the gap and this spectrum markedly.", "The onsets share the error of HSE06's gap. We have no test on such magnets, and in our tests on 44 magnetic insulators of 3d metals HSE06 missed the measured gap by 0.7 eV on average.", "The remaining notes are on the crystal's structure and ground state.", "r²SCAN leaves the 4f electron of trivalent Ce at the Fermi level, which can make an insulator a metal. A partly filled 4f shell has several states in r²SCAN, and a calculation can end in one that is up to 0.1 eV per atom above the lowest.", "Beside the open 4f shell of trivalent Ce, Eu or Yb, the gap in r²SCAN+rVV10 usually opens at the 4f levels, and was 4 to 8 times too narrow in our tests on five oxides.", "r²SCAN+rVV10 can choose the wrong magnetic order, or give one to a crystal that really has none."], "caution": "Some of these results are doubtful; see the notes after them.", "values": {"refractive_index_at_long_wavelengths": 2.85, "electronic_permittivity": 8.15, "refractive_index_at_589_nm": 3.12, "refractive_index_at_589_nm_by_polarisation": {"across c": 3.37, "along c": 2.52}, "birefringence_at_long_wavelengths": 0.759, "birefringence_at_589_nm": 0.855, "abbe_number": null, "onset_of_direct_absorption_at_1_per_μm_eV": 1.8, "onset_above_band_gap_eV": 0.84, "onset_of_direct_absorption_at_10_per_μm_eV": 1.85, "direct_absorption_at_589_nm_per_μm": 1.7, "efficiency_of_an_ideal_solar_cell_0.5_μm_thick_by_direct_absorption_percent": 11.3}, "structure": {"origin_choice": 2, "cell": {"a": 6.948, "c": 8.696}, "sites": [["K", "2a", 0.25, 0.25, 0], ["Ce", "2b", 0.25, 0.25, 0.5], ["Te", "8m", 0.1079, 0.8921, 0.2801]], "relaxed_in": "r²SCAN+rVV10", "starting_structure": "a calculated one from the Open Quantum Materials Database"}, "ground_state": {"method": "r²SCAN+rVV10", "program": "dft", "energy_above_hull_meV_per_atom": 8, "magnetic_order": "ferromagnetic", "kind_of_order_is_decided_in_this_method": false}, "notes_on_the_results": {"notes": ["Every transition is moved up by 1.07 eV, which makes the least direct gap 1.80 eV, as in HSE06. The band gap in HSE06 is 0.96 eV, and without a phonon or the flip of a spin nothing is absorbed between the two.", "The transition across r²SCAN+rVV10's least direct gap, at Z, is forbidden or nearly so: its Kane energy 2|p|²/m is under 0.01 eV. The first transition at that point whose mean Kane energy is 1 eV or more lies 1.56 eV higher. But absorption is strong just above that gap, so the transition across the least direct gap doesn't describe the edge.", "The polarisations' onsets lie close together: their spread, from where one reaches 1 per μm to where all do, is 0.05 eV.", "Up to 9 eV, the mean ε₂, smoothed by 0.1 eV, has peaks of 2.7 at 1.9 eV, 11 at 3.9 eV, 8.4 at 6.3 eV and 7.1 at 7.5 eV.", "Light of 589 nm lies above the direct gap, so the index there is the real part of a complex one, which we haven't tested and which can change fast with the wavelength. The mean index rises by 0.2149 from 656 to 486 nm, for an Abbe number of 9.9, which doesn't count, since the crystal absorbs at or near those wavelengths.", "Sunlight (AM1.5G) offers 50.7 mA/cm² above the band gap of 0.96 eV, of which a film 500 nm thick on a mirror, with no reflection at its front, absorbs 19.1 by direct transitions. With only the radiative loss of a perfect absorber with that gap, a film's efficiency would be 11.3%. That is as uncertain as the absorption near the edge.", "The shift exceeds the gap that it corrects, so the strength of the absorption near the edge is uncertain. Where that absorption is strong, the index is uncertain too, even at long wavelengths. In a magnet one shift for all transitions is crude, and those within an ion's own shell, which colour many such crystals, are missing. Local fields, which are strong in a molecule or a molecular ion, would lower the index most along its bonds, and can halve the birefringence. If p, d or f levels of Te form a band edge, spin–orbit coupling mixes them, which can brighten a weak or forbidden transition, though not one that parity forbids. r²SCAN+rVV10 misplaces the f levels of Ce, so the transitions from or to them are unreliable.", "The remaining notes are on the crystal's structure and ground state.", "The magnetic order is undecided, since the lowest states are too close to rank with confidence."]}, "run_times": {"this_property": ["HSE06 single point with band energies, 2 runs (12 atoms, 3×3×3 k-mesh, bands at 9 k-points, spin-polarised): 6.8 to 8.1 min each on 16 vCPUs (Intel Xeon).", "PBEsol+U single point, 2 runs (12 atoms, 8 k-points, spin-polarised): 16 to 26 s each on 4 vCPUs (Intel Xeon).", "PBEsol+U search for the lowest filling of the orbitals (12 atoms, 8 k-points, spin-polarised, light settings): 49 s on 4 vCPUs (Intel Xeon).", "r²SCAN+rVV10 single point with independent-particle optics, 2 runs (12 atoms, 128 k-points, spin-polarised): 98 s (1 k-point for the optics, 45 empty bands) and 10 min (96 empty bands, k·p interpolation between the k-points) on 16 vCPUs (Intel Xeon).", "Together these used 7.2 vCPU-hours."]}}